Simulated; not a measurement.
{"series": "Binding of C₂H₃N₃, to give Ru(III) with n × 1,2,4-triazole, at a net charge of +3", "what_changes": "the number of ligands, n", "about": "These values are gathered from the members' own records, and the series may have further members that aren't given here. A pair of members is compared in the methods that have both. The methods disagree on it if two put it in opposite orders, each by more than any stated margin, and it's otherwise too close to tell if one is within that margin. Signs are counted likewise. A percentage is null where the mean size is within the margin. Agreement between methods doesn't show that they're right.", "quantities": [{"quantity": "log₁₀ K of binding, with 12 outer waters", "methods_and_checks": ["Single points in def2-TZVPD and SMD water, with any CCSD(T) in a local approximation (DLPNO) and near its basis limit, on B3LYP-D4's structures and vibrations of the lowest forms that a learned potential proposed, at 25 °C. Any CCSD(T) has ωB97M-V's outer waters. All methods share their arrangements, which scatter by about 6 kJ/mol a solute, so small differences between members may be chance. Against 553 binding constants that were measured, or follow from measured constants, ωB97M-V's values with 12 outer waters were 2.5 powers of ten off on average (50% of their mean size), with a mean error of +1.8. The other methods' average misses were: PBE0-D3(BJ) 3.3, r²SCAN-D4 2.9, CCSD(T) 2.5 (on 131). Between like-charged cases that differ only in the ion or the ligand, the 2741 changes were off by 67% of their measured mean size, and 92% of the 1754 of a power of ten or more had the right sign. Within one oxidation state, the 2708 changes were off by 67% of their measured mean size, and 92% of the 1736 of a power of ten or more had the right sign. The check of ωB97M-V, whose marks were 2 powers of ten, 50% and 85%, was missed."], "members": [{"member": "n = 1", "note": "[Ru(H₂O)₆]³⁺ + C₂H₃N₃ ⇌ [Ru(C₂H₃N₃)(H₂O)₅]³⁺ + H₂O.", "ωB97M-V": 6.7, "PBE0-D3(BJ)": 6.8, "r²SCAN-D4": 7.0}, {"member": "n = 2", "note": "[Ru(C₂H₃N₃)(H₂O)₅]³⁺ + C₂H₃N₃ ⇌ [Ru(C₂H₃N₃)₂(H₂O)₄]³⁺ + H₂O.", "ωB97M-V": 6.2, "PBE0-D3(BJ)": 6.6, "r²SCAN-D4": 6.5}], "agreement": {"margin": 0.5, "all methods": {"on_each_member's_sign": {"agree": 2, "disagree": 0}, "on_each_pair's_order": {"agree": 0, "disagree": 0, "too_close_to_tell": 1}}, "PBE0-D3(BJ) against ωB97M-V": {"on_each_member's_sign": {"agree": 2, "disagree": 0}, "on_each_pair's_order": {"agree": 0, "disagree": 0, "too_close_to_tell": 1}, "mean_difference": 0.25, "mean_absolute_difference_as_percent_of_the_mean_size": 3.9, "mean_absolute_difference_in_changes_between_members_as_percent_of_their_mean_size": null}, "r²SCAN-D4 against ωB97M-V": {"on_each_member's_sign": {"agree": 2, "disagree": 0}, "on_each_pair's_order": {"agree": 0, "disagree": 0, "too_close_to_tell": 1}, "mean_difference": 0.3, "mean_absolute_difference_as_percent_of_the_mean_size": 4.7, "mean_absolute_difference_in_changes_between_members_as_percent_of_their_mean_size": null}}}, {"quantity": "log₁₀ K of binding, with no outer waters", "methods_and_checks": ["Single points in def2-TZVPD and SMD water, with any CCSD(T) in a local approximation (DLPNO) and near its basis limit, on B3LYP-D4's structures and vibrations of the lowest forms that a learned potential proposed, at 25 °C. Each species' form was chosen by ωB97M-V, allowing for outer waters, and so needn't be its lowest without them, or in another method. Against 553 binding constants that were measured, or follow from measured constants, ωB97M-V's values with no outer waters were 9.3 powers of ten off on average (185% of their mean size), with a mean error of +9.3. The other methods' average misses were: PBE0-D3(BJ) 10.0, r²SCAN-D4 10.1, LC-ωPBE-D3(BJ) 10.4, CCSD(T) 9.1 (on 188). Between like-charged cases that differ only in the ion or the ligand, the 2741 changes were off by 121% of their measured mean size, and 93% of the 1754 of a power of ten or more had the right sign. Within one oxidation state, the 2708 changes were off by 120% of their measured mean size, and 93% of the 1736 of a power of ten or more had the right sign. The check of ωB97M-V, whose marks were 2 powers of ten, 50% and 85%, was missed."], "members": [{"member": "n = 1", "note": "[Ru(H₂O)₆]³⁺ + C₂H₃N₃ ⇌ [Ru(C₂H₃N₃)(H₂O)₅]³⁺ + H₂O.", "ωB97M-V": 8.9, "PBE0-D3(BJ)": 10.5, "r²SCAN-D4": 10.3, "LC-ωPBE-D3(BJ)": 10.3}, {"member": "n = 2", "note": "[Ru(C₂H₃N₃)(H₂O)₅]³⁺ + C₂H₃N₃ ⇌ [Ru(C₂H₃N₃)₂(H₂O)₄]³⁺ + H₂O.", "ωB97M-V": 8.3, "PBE0-D3(BJ)": 9.1, "r²SCAN-D4": 8.8, "LC-ωPBE-D3(BJ)": 9.0}], "agreement": {"margin": 0.5, "all methods": {"on_each_member's_sign": {"agree": 2, "disagree": 0}, "on_each_pair's_order": {"agree": 1, "disagree": 0}}, "PBE0-D3(BJ) against ωB97M-V": {"on_each_member's_sign": {"agree": 2, "disagree": 0}, "on_each_pair's_order": {"agree": 1, "disagree": 0}, "mean_difference": 1.2, "mean_absolute_difference_as_percent_of_the_mean_size": 14.0, "mean_absolute_difference_in_changes_between_members_as_percent_of_their_mean_size": 133.3}, "r²SCAN-D4 against ωB97M-V": {"on_each_member's_sign": {"agree": 2, "disagree": 0}, "on_each_pair's_order": {"agree": 1, "disagree": 0}, "mean_difference": 0.95, "mean_absolute_difference_as_percent_of_the_mean_size": 11.0, "mean_absolute_difference_in_changes_between_members_as_percent_of_their_mean_size": 150.0}, "LC-ωPBE-D3(BJ) against ωB97M-V": {"on_each_member's_sign": {"agree": 2, "disagree": 0}, "on_each_pair's_order": {"agree": 1, "disagree": 0}, "mean_difference": 1.05, "mean_absolute_difference_as_percent_of_the_mean_size": 12.2, "mean_absolute_difference_in_changes_between_members_as_percent_of_their_mean_size": 116.7}}}, {"quantity": "the product's shortest bond from the centre to that ligand, in Å", "methods_and_checks": ["B3LYP-D4 in C-PCM water, with no outer waters. Each species' form was chosen by ωB97M-V, allowing for outer waters, and so needn't be its lowest without them, or in another method."], "members": [{"member": "n = 1", "note": "In [Ru(C₂H₃N₃)(H₂O)₅]³⁺.", "B3LYP-D4": 2.029}, {"member": "n = 2", "note": "In [Ru(C₂H₃N₃)₂(H₂O)₄]³⁺.", "B3LYP-D4": 2.004}]}]}